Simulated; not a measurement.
{"formula": "ZnWO3F2", "space_group": "Cmcm", "property": "doping limits", "method": {"name": "r²SCAN supercells of the charged native defects, at one k-point, corrected for their size, and set against HSE06's band edges", "program": "VASP 6.6.1, with our DFT code for the band edges and the permittivity, and pydefect 0.10.1 for the correction", "known_error": "Where two crystals' limits differed by 0.75 eV or more, the one with the lower value had reached the higher measured carrier density in 26 of 26 p-type pairs, mostly against three oxides, and 36 of 47 n-type ones, and in wide gaps the limits can be too hopeful by 0.7 eV or more."}, "notes": ["The limits are from vacancies of Zn, W, O and F; interstitial Zn, W, O and F; the antisites F on O, F on Zn, F on W, O on Zn, O on W, Zn on F, Zn on O, W on F, W on O, W on Zn, O on F and Zn on W. Net charges are in brackets, with any spin. With its electrons paired, each is taken at its usual charges, or, if it has none, at growing charges of both signs, up to one that is too great for it, and beyond 4 only as far as its ions' full charges lead. Unpaired electrons are tried where one of those states has a level for them. A listed state needn't be the defect's stable one anywhere in the gap, and at a high charge may include carriers that the host traps beside it. The supercell has 70 atoms, and its images lie 9.6 Å apart. There, at one mean-value k-point, away from Γ, VASP relaxed 131 defect structures with PBEsol, and then, with r²SCAN, each defect's best at each charge that it held. A relaxation stops, often at its first step in the second functional, once it is predicted to gain under 4 meV more in the first or 8 meV in the second, and that gain is counted. One that runs out of steps may have up to 50 meV left. The size correction (after Kumagai and Oba) uses a static permittivity of 9 to 62 by axis.", "A limit is the Fermi level at which the first of these native defects costs nothing, and says nothing of whether a dopant dissolves or is shallow. The growth may be as rich in F as the element is at 0 K, and isn't limited by the hot gas.", "The remaining notes are on the crystal's structure and ground state.", "In a wide-gap oxide of Ti, V, Nb, Ta, Mo or W, the gap in r²SCAN is typically 0 to 15% below the measured edge of absorption, by our tests."], "caution": "Some of these results are doubtful; see the notes after them.", "values": {"host_band_gap_eV": 5.04, "p_type_limit_above_valence_band_eV": 2.33, "n_type_limit_below_conduction_band_eV": 0.66, "growth_for_these_limits": "the best for each doping"}, "structure": {"cell": {"a": 3.655, "b": 10.042, "c": 9.627}, "sites": [["Zn", "4a", 0, 0, 0], ["W", "4c", 0, 0.2686, 0.25], ["O", "4c", 0, 0.8136, 0.25], ["O", "8f", 0, 0.157, 0.11], ["F", "8f", 0, 0.4296, 0.1095]], "relaxed_in": "r²SCAN", "starting_structure": "a calculated one from the Open Quantum Materials Database"}, "ground_state": {"method": "r²SCAN", "program": "our DFT code", "energy_above_hull_meV_per_atom": 14, "magnetic_order": "none"}, "notes_on_the_results": {"notes": ["Aligned by the mean electrostatic potential, HSE06's valence-band top lies 0.82 eV below r²SCAN's, and its conduction-band bottom 0.42 eV above r²SCAN's, whose gap is 3.81 eV with the supercell's settings. These values leave out spin–orbit coupling, which narrows the ground state's gap by 0.03 eV. HSE06 can make a gap this wide too narrow, and both limits too hopeful. In our tests the limits were up to 0.7 eV too hopeful in main-group oxides and nitrides, and the gaps fell shortest in salts, while those of titanates and a tantalate were about right. The chemical potentials are bounded by the crystal's competing phases, calculated in our DFT code with r²SCAN at 0 K, and by O₂ at 1000 K and 1 bar, with free energies from CODATA and the NIST-JANAF tables. Any lower form of its own formula is ignored. These energies put the crystal 14 meV per atom above its competing phases of other formulas, which is within the functional's error, so it is taken as level with them, which narrows the chemical potentials' range or fixes them.", "p-type limit: 2.33 eV, counted from the valence-band top into the gap. With the Fermi level there, the F vacancy (+) and F on O (+) cost nothing. This is with chemical potentials, counted from the elements at 0 K, of −2.48 eV for Zn, −5.95 eV for W, −1.10 eV for O and −2.65 eV for F, in equilibrium with O₂ gas at 1000 K and 1 bar, solid ZnF₂ from the Materials Project and solid WO₃ from the Materials Project.", "In that growth, with the Fermi level at the valence-band top, the formation energies, in the order in which the donors would pin it, are −2.33 eV for the F vacancy (+), −2.33 eV for F on O (+), −4.59 eV for interstitial Zn (2+), −8.98 eV for W on Zn (4+), −4.23 eV for the O vacancy (2+), −8.21 eV for Zn on O (4+), −5.99 eV for Zn on F (3+), −5.92 eV for W on Zn (3+, spin 1/2), −10.51 eV for interstitial W (6+), −8.38 eV for interstitial W (5+, spin 1/2), −6.95 eV for W on O (6+), −2.15 eV for Zn on F (2+, spin 1/2), −7.48 eV for W on O (7+, spin 1/2), −4.70 eV for W on O (5+, spin 1/2), −1.48 eV for Zn on O (2+), −2.27 eV for W on O (4+), −0.39 eV for interstitial Zn (+, spin 1/2), 0.58 eV for W on O (3+, spin 1/2), 2.95 eV for W on F (2+, spin 1/2), 1.54 eV for interstitial F (+), 1.60 eV for Zn on F (+), 4.16 eV for W on O (2+), 2.47 eV for Zn on O (+, spin 1/2), 6.98 eV for W on F (+) and 7.76 eV for W on O (+, spin 1/2). For F on Zn (+), F on W (+), F on W (3+), O on Zn (2+), O on W (2+), O on W (4+), Zn on O (3+), W on F (3+), W on F (5+), W on F (7+), a lower form of W on O (4+), a lower form of W on O (6+) and W on O (8+) there is only a rough estimate from PBEsol, by which each would pin the Fermi level later. Around the F vacancy (+), its nearest W (at first 2.11 Å away) moves about 0.2 Å outwards, its 2 nearest Zn (at first 2.22 Å away) move about 0.35 Å outwards, its nearest F (at first 2.54 Å away) moves about 0.15 Å inwards, and its 2 nearest O (at first 2.55 Å away) move about 0.2 Å inwards.", "n-type limit: 0.66 eV, counted from the conduction-band bottom into the gap. With the Fermi level there, the Zn vacancy (2−) and O on F (−) cost nothing. This is with chemical potentials, counted from the elements at 0 K, of −1.34 eV for Zn, −2.39 eV for W, −2.29 eV for O and −3.22 eV for F, in equilibrium with solid ZnF₂ from the Materials Project, solid WO₃ from the Materials Project and solid W₉O₂₆ (structure by analogy). The limit depends on how stable solid W₉O₂₆ really is, for which only a predicted structure was used.", "In that growth, with the Fermi level at the conduction-band bottom, the formation energies, in the order in which the acceptors would pin it, are −1.31 eV for the Zn vacancy (2−), −0.66 eV for O on F (−), −0.51 eV for interstitial O (2−), 0.25 eV for interstitial F (−), 4.53 eV for the W vacancy (6−), 4.20 eV for the W vacancy (5−, spin 1/2), 6.17 eV for F on W (5−), 5.07 eV for O on W (4−), 5.81 eV for F on W (4−, spin 1/2), 3.39 eV for O on Zn (2−), 5.34 eV for O on W (3−, spin 1/2), 2.08 eV for interstitial O (−, spin 1/2), 2.41 eV for the Zn vacancy (−, spin 1/2), 8.51 eV for F on W (3−), 6.09 eV for W on O (2−), 4.44 eV for Zn on O (−, spin 1/2), 4.72 eV for F on Zn (−), 5.01 eV for O on Zn (−, spin 1/2) and 6.35 eV for W on O (−, spin 1/2). Where a defect costs more at a greater charge, by these energies it never takes that charge with the Fermi level in the gap. For a lower form of F on Zn (−), F on Zn (3−), F on Zn (2−), F on W (−), a lower form of F on W (3−), a lower form of F on W (5−), F on W (7−), F on W (2−), a lower form of F on W (4−, spin 1/2), O on W (2−), a lower form of O on W (4−), Zn on W (4−), W on F (−) and W on F (3−) there is only a rough estimate from PBEsol, by which each would pin the Fermi level later. Around the Zn vacancy (2−), its 2 nearest O (at first 1.90 Å away) move by under 0.05 Å on average, and its 4 nearest F (at first 2.22 Å away) move about 0.35 Å outwards.", "F on Zn (3+), F on Zn (2+) and O on Zn (4+) are left out, since each doesn't hold that charge here, and takes electrons from the valence band or from distant atoms. The F vacancy (−), O on Zn (4−), O on W (6−), Zn on F (−), Zn on O (2−), W on O (4−) and W on O (3−) are left out, since each doesn't hold that charge here, and gives electrons to the conduction band or to distant atoms. Whether a defect holds a charge was tested only in PBEsol or r²SCAN, so a state that is left out might be held with the Fermi level between r²SCAN's band edge and HSE06's.", "The remaining notes are on the crystal's structure and ground state.", "The crystal's relaxation began in space group P2_1/m with 14 atoms in the primitive cell, and ended within 0.03 Å of the higher symmetry of space group Cmcm."]}, "run_times": {"this_property": ["Our DFT code, r²SCAN single point, 2 runs (14 atoms): 8 s (60 k-points) and 16 s (234 k-points) on 4 vCPUs (AMD EPYC).", "Our DFT code, HSE06 single point with band energies (14 atoms, 30 k-points, bands at 7 k-points): 61 s on 16 vCPUs (AMD EPYC).", "Our DFT code, r²SCAN single point with band energies (14 atoms, 108 k-points, bands at 4 k-points): 12 s on 4 vCPUs (AMD EPYC).", "Our DFT code, r²SCAN DFPT Γ-point phonons, permittivity and Born charges with their ground state (14 atoms, 60 k-points, further k-points of its own for the field's response): 36 s on 16 vCPUs (AMD EPYC).", "pydefect, finite-size charge corrections, 175 runs: 1 to 4 s each on 4 vCPUs, summing to 7.3 min.", "Its runs, timed or not, include those on the perfect crystal, and any on an element, but not those behind its hull of competing phases."]}}